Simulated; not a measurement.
{"formula": "Ce2Rh6P", "space_group": "Fm-3m", "property": "relaxed structure and formation energy", "method": {"name": "r²SCAN", "program": "dft", "known_error": "On alloys and other crystals with few anions or none in our tests, it missed measured formation enthalpies by 0.05 eV per atom and volumes by 1.5% on average. Its competing phases and elements may have used any of our builds. Put on one zero, their energies agreed within 0.13 meV per atom in nine of ten, but about one magnetic run in fifty ended in another state."}, "notes": ["A learned potential took the relaxation's first steps, and DFT finished it. No distortion of lower symmetry was looked for, except any that an order of spins or orbitals brings, so the crystal may be unstable against one.", "The hull is built from a list of measured and predicted phases of these elements, in the same method. Most of those were relaxed by a learned potential and then loosely by DFT, which in a few left the potential's cell as it was.", "In our tests the cohesive energies of 22 transition metals missed by 0.4 eV per atom on average, and a compound carries its elements' errors in proportion.", "The states at the Fermi level are averaged over about 0.1 eV.", "The formation energy is relative to fcc Ce, fcc Rh and black P (measured enthalpies usually start from red P or else from white P, which lies higher).", "Our list of phases has no other structure of this formula, so none was compared.", "r²SCAN leaves the 4f electron of trivalent Ce at the Fermi level, which can make an insulator a metal. A partly filled 4f shell has several states in r²SCAN, and a calculation can end in one that is up to 0.1 eV per atom above the lowest."], "structure": {"cell": {"a": 8.408}, "sites": [["Ce", "8c", 0.25, 0.25, 0.25], ["Rh", "24e", 0.2655, 0, 0], ["P", "4a", 0, 0, 0]], "relaxed_in": "r²SCAN", "before_relaxation": {"source": "a calculated one from the Alexandria database", "space_group": "Fm-3m", "cell": {"a": 8.462}, "sites": [["Ce", "8c", 0.25, 0.25, 0.25], ["Rh", "24e", 0.2657, 0, 0], ["P", "4a", 0, 0, 0]]}}, "values": {"formation_energy_eV_per_atom": -0.891, "energy_above_hull_meV_per_atom": 0, "cohesive_energy_eV_per_atom": 5.78, "band_gap_eV": 0.0, "states_at_fermi_level_per_eV_per_atom": 0.66, "unenhanced_sommerfeld_coefficient_mJ_per_K2_per_mol_of_atoms": 1.54, "density_g_per_cm3": 10.38, "volume_Å3_per_atom": 16.51, "magnetic_order": "none", "dimensions_of_bonding": 3, "is_polar": false, "nearest_neighbours_Å": {"Rh–P": 2.23, "Ce–Rh": 2.98}, "neighbours": {"Ce": "12 Rh at 2.98 Å [cuboctahedron]", "Rh": "1 P at 2.23 Å, 4 Rh at 2.79 Å and 4 Ce at 2.98 Å", "P": "6 Rh at 2.23 Å [PRh₆ octahedron]"}, "lowest_mixture_of_other_formulas": [{"formula": "Ce4Rh12P", "space_group": "Im-3m", "share_of_atoms": 0.63, "formation_energy_eV_per_atom": -0.782, "structure_is_from": "Alexandria"}, {"formula": "CeRh3P", "space_group": "I4mm", "share_of_atoms": 0.37, "formation_energy_eV_per_atom": -1.009, "structure_is_from": "Alexandria"}], "energy_above_that_mixture_meV_per_atom": -25}, "notes_on_the_results": {"notes": ["The relaxed crystal is itself among the listed phases, one from Alexandria.", "No lower state came from starting with parallel spins."]}, "run_times": {"relaxation_and_ground_state": ["The learned potential PET-MAD, first guess at the structure, which DFT may not use (9 atoms): 16 s on 4 vCPUs (AMD EPYC).", "r²SCAN single point, 5 runs (9 atoms): from 7 s (6×6×6 k-mesh, light settings) to 13 s (9×9×9 k-mesh) on 4 vCPUs (Intel Xeon), summing to 54 s.", "r²SCAN relaxation (9 atoms, 7×7×7 k-mesh, 4 steps): 14 s on 4 vCPUs (Intel Xeon).", "r²SCAN single point with band energies (9 atoms, 7×7×7 k-mesh, bands at 68 k-points): 22 s on 4 vCPUs (Intel Xeon).", "Together these used 7.1 vCPU-minutes."]}}